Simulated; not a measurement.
{"formula": "CaCu3Mn3RuO12", "space_group": "R-3", "property": "band gap", "method": {"name": "HSE06, without phonons or spin–orbit coupling", "program": "dft", "known_error": "In our tests on 44 magnetic insulators of 3d metals, HSE06 missed the measured gap, mostly an edge of absorption, by 0.7 eV on average, and was usually too wide."}, "notes": ["The least direct gap is taken within one spin.", "HSE06's band edges were sought on its k-mesh, at points where the ground state's bands lie at or near their edges, and where its own levels pointed to a narrower gap. So a place that symmetry doesn't fix is usually taken from those bands, and is only rough.", "An atomic sphere holds only a third to three quarters of a 4d or 5d ion's spin.", "Coordinates of k are in the reciprocal axes of the conventional cell.", "The remaining notes are on the crystal's structure and ground state.", "r²SCAN binds monovalent Cu in oxides too weakly against divalent Cu and the metal, by about 0.1 eV for each Cu atom in our test against measurement. So it makes Cu₂O unstable against CuO and Cu, though the real one is stable.", "r²SCAN+U can choose the wrong magnetic order, or give one to a crystal that really has none."], "caution": "Some of these results are doubtful; see the notes after them.", "structure": {"cell": {"a": 10.316, "c": 6.311}, "sites": [["Ca", "3a", 0, 0, 0], ["Cu", "9e", 0.5, 0, 0], ["Mn", "9d", 0.5, 0, 0.5], ["Ru", "3b", 0, 0, 0.5], ["O", "18f", 0.0177, 0.1618, 0.6805], ["O", "18f", 0.0423, 0.2625, 0.0846]], "relaxed_in": "r²SCAN+U (U = 1.7 eV on Mn)", "starting_structure": "a calculated one from the Materials Project"}, "values": {"band_gap_eV": 0.25, "gap_type": "between opposite spins", "valence_top_at": "near k = (0.5, 0.25, 0.4)", "conduction_bottom_at": "Γ", "least_direct_gap_eV": 1.11, "least_direct_gap_at": "Γ", "sizes_of_the_largest_moments_within_atomic_spheres_μB": {"Mn": 2.69, "Ru": 1.08, "Cu": 0.71}}, "ground_state": {"method": "r²SCAN+U", "program": "dft", "energy_above_hull_meV_per_atom": 13, "band_gap_eV": 0.0, "magnetic_order": "ferrimagnetic"}, "notes_on_the_results": {"notes": ["Those differ slightly, which adds to the error of any difference between the runs, and can by itself fail a check.", "The valence top is in the minority spin, and the conduction bottom in the other.", "HSE06's state is the lower of two that were found with the d or f orbitals filled differently, by 6 meV per atom.", "HSE06's run for the gap ends with other moments than the ground state's: the net moment per formula unit goes from 9.83 to 8.00 μB.", "HSE06 can hold up moments and open a false gap in a compound of a 4d or 5d metal that is really a metal, as many ruthenates and molybdates are.", "The remaining notes are on the crystal's structure and ground state.", "The crystal comes out as a metal with its U, which suits insulators: a U favours moments, and an order of charges or orbitals that would open a gap can be missed.", "The ground state leaves out spin–orbit coupling, which is strong on Ru, and can change or remove the moments, and with them the order and any gap."]}, "run_times": {"this_property": ["HSE06 single point with band energies, 3 runs (20 atoms, 80 k-points, spin-polarised): from 90 s to 4.7 min (both of those: bands at 8 k-points) on 16 vCPUs (AMD EPYC), summing to 10 min.", "PBEsol+U single point, 3 runs (20 atoms, 3×3×3 k-mesh, spin-polarised): 8 to 18 s each on 4 vCPUs (AMD EPYC), summing to 40 s.", "PBEsol+U search for the lowest filling of the orbitals (20 atoms, 3×3×3 k-mesh, spin-polarised, light settings): 3.9 min on 4 vCPUs (AMD EPYC).", "PBEsol+U single point, 2 runs (20 atoms, 3×3×3 k-mesh, spin-polarised): 29 to 58 s each on 4 vCPUs (AMD EPYC).", "PBEsol+U single point (20 atoms, 3×3×3 k-mesh, spin-polarised): 57 s on 16 vCPUs (AMD EPYC).", "Together these used 3.4 vCPU-hours."]}}